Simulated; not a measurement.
{"formula": "KNa2SbBr6", "space_group": "R3", "property": "refractive index and optical absorption", "method": {"name": "r²SCAN+rVV10 by independent particles, moved to HSE06's gap, without excitons, local fields, phonons or spin–orbit coupling", "program": "dft", "known_error": "In our tests on 54 crystals with direct gaps over 1.2 eV, it missed the refractive index measured below the gap by 3% on average, while Abbe numbers were about a quarter too high, and absorption near the edge was often only half the measured."}, "notes": ["The onsets share the error of HSE06's gap. In our tests on 31 oxides and halides of Zn, Cd, Ga, In, Ge, Sn or Sb, HSE06's gap was nearly always narrower than the measured one, by 0.55 eV on average.", "Coordinates of k are in the reciprocal axes of the conventional cell.", "The remaining notes are on the crystal's structure and ground state.", "The gap of a halide in r²SCAN+rVV10 is typically 25 to 35% too narrow, by our tests.", "With spin–orbit coupling a gap in r²SCAN+rVV10 is usually too narrow, so it needn't be nearer the real one than the gap without."], "caution": "Some of these results are doubtful; see the notes after them.", "structure": {"cell": {"a": 7.455, "c": 20.129}, "sites": [["K", "3a", 0, 0, 0], ["Na", "3a", 0, 0, 0.1941], ["Na", "3a", 0, 0, 0.7127], ["Sb", "3a", 0, 0, 0.5194], ["Br", "9b", 0.01, 0.332, 0.1119], ["Br", "9b", 0.0708, 0.715, 0.273]], "relaxed_in": "r²SCAN+rVV10", "starting_structure": "a calculated one from the Alexandria database"}, "values": {"refractive_index_at_long_wavelengths": 1.95, "electronic_permittivity": 3.8, "refractive_index_at_589_nm": 2.05, "refractive_index_at_589_nm_by_polarisation": {"across c": 2.05, "along c": 2.04}, "birefringence_at_long_wavelengths": 0.006, "birefringence_at_589_nm": 0.01, "abbe_number": 13, "onset_of_direct_absorption_at_1_per_μm_eV": 4.02, "onset_above_band_gap_eV": 0.03, "onset_of_direct_absorption_at_10_per_μm_eV": 4.02, "direct_absorption_at_589_nm_per_μm": 0, "efficiency_of_an_ideal_solar_cell_0.5_μm_thick_by_direct_absorption_percent": 0.0}, "ground_state": {"method": "r²SCAN+rVV10", "program": "dft", "energy_above_hull_meV_per_atom": 35, "magnetic_order": "none"}, "notes_on_the_results": {"notes": ["Every transition is moved up by 0.50 eV, which makes the least direct gap 4.02 eV, as in HSE06. The band gap in HSE06 is 3.99 eV, and without phonons nothing is absorbed between the two.", "The transition across r²SCAN+rVV10's least direct gap, at a point near k = (0.39, −0.2, 0.28), is allowed: its Kane energy 2|p|²/m is 1.47 eV, as a mean over polarisations (1.9 across c and 0.68 along c). Another strong transition lies only 0.13 eV higher, and isn't counted.", "Up to 11 eV, the mean ε₂, smoothed by 0.1 eV, has peaks of 9.7 at 4.2 eV, 8.3 at 5.7 eV, 1.7 at 7.7 eV and 4.3 at 9.2 eV.", "Spin–orbit coupling, which is left out, narrows the least direct gap by 0.34 eV, and may move the onsets by as much."]}, "run_times": {"this_property": ["HSE06 single point with band energies (10 atoms, 16 k-points, bands at 5 k-points): 24 s on 16 vCPUs (Intel Xeon).", "r²SCAN+rVV10 single point with independent-particle optics (10 atoms, 4×4×4 k-mesh, 99 bands, k·p interpolation between the k-points): 61 s on 4 vCPUs (Intel Xeon).", "r²SCAN+rVV10 single point with independent-particle optics (10 atoms, 4×4×4 k-mesh, 1 k-point for the optics, 27 empty bands): 32 s on 4 vCPUs (AMD EPYC).", "Together these used 13 vCPU-minutes."]}}